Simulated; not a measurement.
{"formula": "La2NiCuZn4", "space_group": "Amm2", "property": "Bader charges", "method": {"name": "r²SCAN, with Bader's analysis of the density", "program": "our DFT code", "known_error": "In our tests on over 100 crystals, our DFT code's and VASP's mean charges of an element differed by 0.01 e in the median, and by about 0.3 e at most, in perchlorates, where our DFT code's match a calculation with all the electrons."}, "notes": ["A Bader charge is not an oxidation state: in a salt it's usually smaller, and in an alloy it also counts how the atoms share the space.", "Our own script averages the atoms' charges, and gives any maximum of the density on a bond between two like atoms of a non-metal or metalloid to those atoms.", "Electrons between the atoms, as in an electride, count as an atom's unless the density has a maximum there."], "values": {"mean_charges_e": {"La": 1.32, "Ni": -0.71, "Cu": -0.64, "Zn": -0.32}, "mean_basin_volumes_Å3": {"La": 22.3, "Ni": 16.3, "Cu": 16.5, "Zn": 18.0}}, "structure": {"cell": {"a": 7.239, "b": 4.229, "c": 9.771}, "sites": [["La", "2a", 0, 0, 0], ["La", "2b", 0.5, 0, 0.118], ["Ni", "2a", 0, 0, 0.2685], ["Cu", "2b", 0.5, 0, 0.8334], ["Zn", "4c", 0.1882, 0, 0.714], ["Zn", "4c", 0.3045, 0, 0.3989]], "relaxed_in": "r²SCAN", "starting_structure": "a calculated one from the Open Quantum Materials Database"}, "ground_state": {"method": "r²SCAN", "program": "our DFT code", "energy_above_hull_meV_per_atom": 11, "magnetic_order": "none"}, "run_times": {"this_property": ["Our DFT code, r²SCAN single point with Bader charges (8 atoms, 600 k-points): 66 s on 4 vCPUs (AMD EPYC)."]}}